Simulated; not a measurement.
{"formula": "Sr4PbSe5", "space_group": "I4/m", "property": "electric field gradients and quadrupole couplings", "method": {"name": "r²SCAN+rVV10", "program": "dft", "known_error": "In our tests on 74 crystals, 83 quadrupole couplings of various elements lay typically 10% from the measured ones, and within 25% four times in five, though small ones can be far off."}, "notes": ["The gradients are for atoms at rest. Vzz is the tensor's principal value of largest size. A coupling is the size of eQVzz/h, for the isotope's tabulated quadrupole moment Q (Stone, IAEA, INDC(NDS)-0833, 2021). A site's number counts its element's sites in the structure's order.", "Spin–orbit coupling is left out, which can move the gradients at and beside Pb. In our tests it moved some heavy elements' by next to nothing, and Bi's in Bi₂Se₃ by over half.", "We haven't compared a gradient at Pb with measurement, so the known error doesn't cover it.", "The remaining notes are on the crystal's structure and ground state.", "The gap in r²SCAN+rVV10 is typically 20 to 30% too narrow, by our tests.", "With spin–orbit coupling a gap in r²SCAN+rVV10 is usually too narrow, so it needn't be nearer the real one than the gap without."], "structure": {"cell": {"a": 9.848, "c": 6.219}, "sites": [["Sr", "8h", 0.2008, 0.3988, 0], ["Pb", "2a", 0, 0, 0], ["Se", "2b", 0, 0, 0.5], ["Se", "8h", 0.0999, 0.6997, 0]], "relaxed_in": "r²SCAN+rVV10", "starting_structure": "a calculated one from the Alexandria database"}, "values": {"sites": {"Sr": {"Vzz_1e21_V_per_m2": -0.27, "asymmetry": 0.73, "Vzz_axis": "along c (towards a neighbouring Se)", "isotope": "87Sr", "quadrupole_coupling_size_MHz": 1.96, "highest_NQR_line_MHz": 0.311}, "Pb": {"Vzz_1e21_V_per_m2": -2.75, "asymmetry": 0.0}, "Se1": {"Vzz_1e21_V_per_m2": 15.0, "asymmetry": 0.0}, "Se2": {"Vzz_1e21_V_per_m2": 7.0, "asymmetry": 0.02}}}, "ground_state": {"method": "r²SCAN+rVV10", "program": "dft", "energy_above_hull_meV_per_atom": 4, "magnetic_order": "none"}, "run_times": {"this_property": ["r²SCAN+rVV10 single point with electric field gradients (10 atoms, 160 k-points): 19 s on 4 vCPUs (AMD EPYC)."]}}